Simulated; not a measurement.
{"formula": "In5Bi3", "space_group": "I4/mcm", "property": "electron–phonon coupling and superconductivity", "method": {"name": "Harmonic phonons and their coupling to the electrons by linear response in PBEsol, with spin–orbit coupling, and then the isotropic Eliashberg equations, with an assumed μ* of 0.13, the conventional value (arXiv:cond-mat/9604124), which we take at the phonons' root mean square energy", "program": "dft", "known_error": "In our tests on 11 heavy superconductors it gave 0.4 to 3.4 times the measured transition temperatures, and typically 0.8 times."}, "notes": ["The mesh of phonons stands for a supercell 12 Å wide. The electrons' smearing of 0.4 eV, with which the phonons were calculated, can hide a weak charge-density wave. For the sums over the Fermi surface, the phonons and their coupling were interpolated onto a much denser mesh.", "Our own script gets the gap at 0 K, which is Δ and not 2Δ, from the isotropic transition by Mitrović's fit, the coherence length from that gap, and the penetration depth from λ and the plasma energy, as means over directions for a crystal without defects.", "It's in PBEsol since we don't run r²SCAN's linear response with spin–orbit coupling."], "caution": "Some of these results are doubtful; see the notes after them.", "values": {"electron_phonon_coupling_lambda": 1.1, "lambda_by_the_element_that_moves": {"In": 0.61, "Bi": 0.49}, "three_lowest_branches_share_of_lambda_percent": 22, "most_strongly_coupled_share_of_the_zone_that_gives_half_of_lambda_percent": 47, "superconducting_temperature_K": 3.7, "superconducting_temperature_at_other_mu_star_K": {"0.10": 4.4, "0.16": 3.1}, "superconducting_temperature_anisotropic_K": 3.7, "superconducting_temperature_by_mcmillans_formula_K": 3.8, "superconducting_temperature_by_allen_and_dynes_formula_K": 4.1, "superconducting_gap_meV": 0.63, "gap_spread_percent": 9.5, "london_penetration_depth_nm": 100, "coherence_length_nm": 69, "sommerfeld_coefficient_with_phonon_enhancement_mJ_per_K2_per_mol_of_formula_units": 18, "states_of_both_spins_at_fermi_level_per_eV_per_atom": 0.46, "plasma_energy_eV": 2.9, "root_mean_square_fermi_speed_1e6_m_per_s": 0.44, "coupling_weighted_logarithmic_mean_phonon_energy_meV": 4.7, "coupling_weighted_root_mean_square_phonon_energy_meV": 6.5, "lambda_times_mean_square_phonon_energy_meV2": 47, "phonon_energy_below_which_half_of_lambda_lies_meV": 4.7, "highest_phonon_energy_meV": 13}, "measured": ["The measured superconducting critical temperature is 4.1 K, on a single crystal (quoted by Gandhi and Wu, Scientific Reports, 2017).", "Measured: superconducting temperature 4.1 K (tetragonal)."], "structure": {"cell": {"a": 8.425, "c": 12.701}, "sites": [["In", "4c", 0, 0, 0], ["In", "16l", 0.1449, 0.6449, 0.1662], ["Bi", "4a", 0, 0, 0.25], ["Bi", "8h", 0.3455, 0.8455, 0]], "relaxed_in": "r²SCAN+rVV10", "starting_structure": "a calculated one from the Materials Project"}, "ground_state": {"method": "r²SCAN+rVV10", "program": "dft", "energy_above_hull_meV_per_atom": 54, "magnetic_order": "none"}, "notes_on_the_results": {"notes": ["A separate calculation in r²SCAN, without spin–orbit coupling, found an imaginary harmonic phonon, of 1.8i meV. That instability is slight enough to be an error of the meshes or the functional, but it makes these values less sure.", "The values aren't for the structure given, but for the one to which it relaxes again in PBEsol without dispersion forces or spin–orbit coupling, where its volume is 0.9% smaller and its cell's proportions change by 3%.", "The anisotropic transition temperature is from equations that let the gap vary over the Fermi surface, and follow the density of states away from the Fermi level. At a quarter of that temperature, the middle 90% of the states at the Fermi level have gaps of 0.60 to 0.67 meV, a spread of 10% of their mean.", "With an eighth of the points on the mesh for the Fermi surface, λ comes out within 1%, and the transition within 0.1 K. The full mesh's density of states is within 3% of the converged one. The phonons' own mesh wasn't refined. At q = (0.5, 0, 0.5) in the reciprocal axes of the cell that is given, where a distortion would double the primitive cell, the phonons are merely interpolated, so an instability there could be missed."]}, "run_times": {"this_property": ["PBEsol single point, 2 runs (16 atoms): 14 s (3×3×3 k-mesh) and 32 s (200 k-points) on 4 vCPUs (Intel Xeon).", "PBEsol relaxation (16 atoms, 5×5×5 k-mesh, 5 steps): 18 s on 16 vCPUs (Intel Xeon).", "PBEsol+SOC DFPT electron–phonon coupling with its ground state, Boltzmann resistivity and Eliashberg equations (16 atoms, 108 k-points, 4-point q-mesh, 2,048-point fine k- and q-mesh): 1.8 h on 60 vCPUs (Intel Xeon).", "Together these used 108 vCPU-hours."]}}